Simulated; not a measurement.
{"material": "amorphous Al₇₉Ba₂₁ oxide", "nominal_atomic_percent": {"Al": 32.99, "Ba": 8.77, "O": 58.25}, "how_its_cells_were_made": "The learned potential PET-MAD-S 1.6 cooled 6 melts of about 102 atoms (starting temperature 3500 to 3900 K) at 76 to 86 K/ps, with its pressure corrected to DFT's, to 45% of their starting temperature, and then to 300 K in a few ps. VASP, in r²SCAN+rVV10 without spin, then relaxed each glass's atoms and volume at 0 K. Springs kept the hot anions from pairing. So fast a quench leaves more disorder than a real glass has, and the composition may really crystallise or unmix.", "cell": "Number 3 of 6. One cell's values scatter about the glass's.", "atoms_in_the_cell": {"Al": 34, "Ba": 9, "O": 60}, "structure": {"method": "A learned potential's quench, last relaxed in r²SCAN+rVV10 by our DFT code.", "cubic_cell_side_angstrom": 11.35, "positions_angstrom": {"Al": [[1.69, 10.71, 2.26], [1.53, 8.43, 7.58], [0.52, 0.58, 8.06], [6.79, 5.5, 0.51], [8.25, 1.71, 10.37], [4.78, 4.04, 10.67], [10.95, 8.81, 4.93], [2.84, 10.98, 9.6], [6.82, 3.23, 8.22], [7.34, 10.81, 2.14], [9.66, 9.99, 9.44], [3.0, 2.38, 1.14], [7.91, 7.39, 2.01], [10.47, 0.05, 3.45], [9.92, 3.3, 8.1], [8.32, 9.24, 4.3], [9.0, 1.85, 2.08], [2.02, 5.26, 2.19], [4.55, 6.9, 0.71], [9.92, 2.65, 4.83], [5.46, 1.38, 9.21], [8.66, 4.83, 3.41], [4.13, 9.99, 0.94], [9.88, 9.38, 1.43], [6.07, 2.07, 0.99], [6.64, 6.83, 4.93], [8.31, 5.05, 6.45], [10.9, 6.13, 7.76], [1.71, 2.31, 5.71], [1.18, 2.24, 3.05], [1.01, 4.79, 5.24], [1.76, 10.76, 5.44], [11.01, 6.68, 2.76], [8.47, 8.0, 7.13]], "Ba": [[9.99, 5.12, 11.27], [4.69, 9.29, 7.26], [3.03, 7.77, 4.17], [4.79, 0.5, 3.86], [1.34, 8.23, 11.01], [4.12, 5.31, 6.97], [6.88, 8.7, 10.58], [11.32, 0.78, 11.25], [8.62, 0.21, 7.01]], "O": [[7.23, 1.36, 2.08], [1.89, 1.07, 1.75], [6.84, 4.61, 7.25], [0.28, 10.0, 1.5], [0.35, 7.49, 8.52], [7.77, 5.41, 4.84], [5.01, 6.44, 4.92], [5.73, 10.6, 1.35], [9.84, 0.9, 4.9], [7.59, 7.75, 3.73], [6.9, 7.82, 6.4], [0.4, 7.77, 3.85], [1.92, 5.4, 3.92], [2.81, 10.67, 11.32], [2.92, 7.55, 6.96], [10.66, 1.8, 8.0], [10.87, 1.68, 2.61], [8.83, 0.17, 9.85], [9.76, 7.56, 1.83], [3.35, 6.24, 1.69], [8.44, 9.12, 8.47], [6.5, 1.43, 10.69], [0.84, 9.33, 6.1], [6.18, 3.8, 0.49], [0.66, 6.1, 1.41], [7.23, 10.54, 3.96], [5.29, 3.25, 9.16], [3.42, 10.35, 5.43], [9.23, 11.34, 1.99], [9.13, 6.38, 7.31], [9.32, 8.83, 5.8], [9.32, 3.54, 6.36], [5.04, 5.77, 10.77], [10.3, 5.31, 3.54], [1.87, 3.51, 1.98], [0.19, 5.91, 6.2], [0.88, 10.94, 3.89], [1.65, 0.86, 9.33], [6.51, 1.54, 7.79], [8.81, 3.07, 3.48], [1.36, 0.78, 6.5], [2.13, 3.84, 6.35], [10.91, 10.52, 8.37], [9.93, 9.67, 3.65], [7.9, 6.31, 10.79], [3.22, 9.9, 2.46], [4.25, 8.46, 0.05], [7.98, 5.47, 1.95], [6.19, 7.03, 1.37], [8.01, 9.2, 1.53], [9.14, 2.41, 0.38], [10.69, 4.69, 8.76], [10.05, 9.31, 10.97], [0.3, 3.1, 4.74], [2.46, 1.8, 4.25], [8.39, 3.0, 9.08], [4.54, 1.92, 1.75], [3.34, 3.19, 11.01], [2.34, 9.55, 8.7], [4.48, 0.0, 9.09]]}}, "density": {"method": "The volume that VASP's r²SCAN+rVV10 gave after the learned potential's quench.", "known_error": "It was 4% from the measured density (root mean square) in 45 oxide glasses and dense films.", "g_per_cm3": 3.54}, "thermal_conductivity": {"method": "Calculated by the harmonic theory of Allen and Feldman, in r²SCAN+rVV10 without spin, by our plane-wave PAW DFT code. That relaxed the cell's atoms again at its volume, to 0.003 eV/Å, and found its force constants by perturbation theory, at 500 eV and Γ. They were interpolated to 4×4×4 wavevectors, with the long-ranged forces of the Born charges. A mode's diffusivity sums its couplings to the others by the heat flux, and we gave that sum's delta function a Gaussian's standard deviation of 1.3 meV, which is four spacings of the lower half of the modes. The modes have Bose–Einstein statistics, and the structure is frozen at every temperature. Anharmonicity, the long free paths of sound waves, any electrons' heat and a film's interfaces are left out.", "known_error": "It usually reads low, and it failed its check on films. For about 55 bulk oxide glasses at room temperature, it gave a median 0.8 of the measured value, and 0.65 to 1.1 for eight in ten. About a quarter of those were measured as diffusivities, which we multiplied by our own heat capacities. For 19 oxide and nitride films the median was 0.8 too, but that range was 0.5 to 1.6, and it predicted the changes between one laboratory's films no better than assuming none. In–Zn and In–Ga–Zn oxides read 0.45 to 0.75, and no oxide of Hf or Zr could be checked. Other temperatures are nearly unchecked, and the cold values can be much lower still, as Si₃N₄'s was at 100 K.", "at_300_k_w_per_m_k": 0.844, "along_x_y_and_z_at_300_k_w_per_m_k": [0.854, 0.964, 0.714], "by_temperature_w_per_m_k": {"100 K": 0.369, "150 K": 0.549, "200 K": 0.681, "250 K": 0.776, "300 K": 0.844, "400 K": 0.932, "500 K": 0.982, "600 K": 1.01}}, "dielectric_response": {"method": "Perturbation theory in r²SCAN+rVV10 by our DFT code, on a shifted 2×2×2 mesh, with the ions' part from the harmonic modes at Γ. One soft mode can dominate that part in a cell.", "known_error": "These weren't themselves checked against measurements. In 356 oxide cells both constants were a median 2% above those of a method in VASP, whose static constant erred by about 25% against measured oxides. That one was 1.6 to 1.8 times too high for five of nine films with much La or Zr, and only 0.4 to 0.6 of the four highest measured constants, those of Nb₂O₅, SrTa₂O₆, LaLuO₃ and a bismuth borate.", "electronic_dielectric_constant": 2.76, "static_dielectric_constant": 8.3, "mean_born_charges_e": {"Al": 2.59, "Ba": 2.57, "O": -1.86}}, "run_times": ["r²SCAN+rVV10 relaxation, perturbation theory with a field and Allen–Feldman sums in our DFT code (103 atoms): 398 s on 16 vCPUs (AMD EPYC)."]}